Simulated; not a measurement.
{"formula": "Pd2NiGa", "space_group": "Fmmm", "property": "plasma frequency and Fermi velocity", "method": {"name": "r²SCAN", "program": "The DFT code and BoltzTraP2 26.3.1", "known_error": "In our tests on 28 metals, its plasma frequencies missed the measured ones by 13% in the median and were mostly too high, most of all in the magnets Fe and FeSn, at 1.7 and 2.6 times the measured."}, "notes": ["BoltzTraP2 interpolated the bands from 441 irreducible k-points. The sums over the Fermi surface are at 300 K, without spin–orbit coupling. The plasma frequency is Drude's, unscreened. All electrons are taken to have one mean free path λ, which isn't calculated. Correlations that make electrons heavier are left out.", "These are the figures of the magnetic order that is given, and can change much with that order.", "The remaining notes are on the crystal's structure and ground state.", "r²SCAN can give a metal moments that are too large, or that the real one lacks, and can choose the wrong order."], "caution": "The crystal's structure or ground state is in some doubt; see the notes after the results.", "values": {"plasma_frequency_eV": 2.94, "rms_fermi_velocity_1e5_m_per_s": 2.93, "resistivity_times_mean_free_path_1e-16_ohm_m2": 18.0, "lowest_plasma_frequency_eV": 2.85, "highest_plasma_frequency_eV": 3.0, "resistivity_times_mean_free_path_along_best_axis_1e-16_ohm_m2": 17.7, "resistivity_times_mean_free_path_along_worst_axis_1e-16_ohm_m2": 18.5}, "structure": {"cell": {"a": 6.947, "b": 7.797, "c": 7.978}, "sites": [["Pd", "8f", 0.25, 0.25, 0.25], ["Pd", "8g", 0.2048, 0, 0], ["Ni", "8h", 0, 0.2831, 0], ["Ga", "8i", 0, 0, 0.2727]], "relaxed_in": "r²SCAN", "starting_structure": "a calculated one from the Alexandria database"}, "ground_state": {"method": "r²SCAN", "program": "dft", "energy_above_hull_meV_per_atom": 94, "magnetic_order": "antiferromagnetic", "kind_of_order_is_decided_in_this_method": false}, "notes_on_the_results": {"notes": ["The plasma frequency is 3.00 eV along a, 2.97 along b and 2.85 along c, with a root mean square of 2.94. On their own k-mesh, these sums have 0.52 states per eV and atom at the Fermi level.", "The resistivity times λ is 17.7 × 10⁻¹⁶ Ω m² along b, 17.8 along a and 18.5 along c, with a harmonic mean of 18.0.", "The remaining notes are on the crystal's structure and ground state.", "The magnetic order is undecided, since the lowest states are too close to rank with confidence."]}, "run_times": {"this_property": ["r²SCAN single point with band energies, 6 runs (16 atoms, 500 k-points, spin-polarised): from 41 s (bands at 69 k-points) to 99 s (bands at 320 k-points) on 16 vCPUs, summing to 7.2 min.", "BoltzTraP2, band interpolation and Boltzmann transport, 3 runs (16 atoms, 18 bands): from 6 s (69 irreducible k-points) to 7 s (441 irreducible k-points) on 4 vCPUs (AMD EPYC), summing to 19 s.", "Together these used 2.0 vCPU-hours."]}}